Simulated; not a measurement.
{"formula": "AsTe2", "space_group": "P-3m1", "property": "electric field gradients and quadrupole couplings", "method": {"name": "r²SCAN+rVV10", "program": "dft", "known_error": "In our tests on 74 crystals, 83 quadrupole couplings of various elements lay typically 10% from the measured ones, and within 25% four times in five, though small ones can be far off."}, "notes": ["The gradients are for atoms at rest. Vzz is the tensor's principal value of largest size. A coupling is the size of eQVzz/h, for the isotope's tabulated quadrupole moment Q (Stone, IAEA, INDC(NDS)-0833, 2021).", "Spin–orbit coupling is left out, which can move the gradients at and beside Te. In our tests it moved some heavy elements' by next to nothing, and Bi's in Bi₂Se₃ by over half."], "caution": "Some of these results are doubtful; see the notes after them.", "values": {"sites": {"As": {"Vzz_1e21_V_per_m2": -0.39, "asymmetry": 0.0, "Vzz_axis": "along c", "isotope": "75As", "quadrupole_coupling_size_MHz": 2.97, "highest_NQR_line_MHz": 1.48}, "Te": {"Vzz_1e21_V_per_m2": 5.74, "asymmetry": 0.0}}}, "structure": {"cell": {"a": 4.197, "c": 5.42}, "sites": [["As", "1a", 0, 0, 0], ["Te", "2d", "1/3", "2/3", 0.3025]], "relaxed_in": "r²SCAN+rVV10", "starting_structure": "a calculated one from the Alexandria database"}, "ground_state": {"method": "r²SCAN+rVV10", "program": "dft", "energy_above_hull_meV_per_atom": 86, "magnetic_order": "none"}, "notes_on_the_results": {"notes": ["By Löwdin's projections, As's p orbital along the axis of Vzz holds 1.06 electrons, and the two across it 1.06 each on average. These counts move charge from anions to cations, so they compare only between sites with like neighbours, and to about 0.03 electron. In our tests an imbalance of under 0.2 electron followed the gradient poorly.", "At Te, a coarser mesh of k-points may change the gradient by up to a quarter, or by 0.04 × 10²¹ V/m² where it is small.", "The remaining notes are on the crystal's structure and ground state.", "Another structure of this formula, one built by analogy with a form of AsS₂, in space group P2_1, whose strongest bonds, judged by their lengths, form chains, lies 38 meV per atom below the crystal."]}, "run_times": {"this_property": ["r²SCAN+rVV10 single point with electric field gradients, 2 runs (3 atoms): 9 s (6,000 k-points) and 14 s (13,122 k-points) on 16 vCPUs (AMD EPYC).", "r²SCAN+rVV10 single point (3 atoms, 2,916 k-points): 17 s on 4 vCPUs (AMD EPYC).", "Together these used 7.3 vCPU-minutes."]}}